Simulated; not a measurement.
{"formula": "BaCuMgTe3", "space_group": "Cmcm", "property": "Bader charges", "method": {"name": "r²SCAN+rVV10, with Bader's analysis of the density", "program": "our DFT code", "known_error": "In our tests on over 100 crystals, our DFT code's and VASP's mean charges of an element differed by 0.01 e in the median, and by about 0.3 e at most, in perchlorates, where our DFT code's match a calculation with all the electrons."}, "notes": ["Sites are numbered by element in the order of the structure's list, and are given only where an element's atoms differ by 0.05 e or more.", "A Bader charge is not an oxidation state: in a salt it's usually smaller, and in an alloy it also counts how the atoms share the space.", "Our own script averages the atoms' charges, and gives any maximum of the density on a bond between two like atoms of a non-metal or metalloid to those atoms.", "Electrons between the atoms, as in an electride, count as an atom's unless the density has a maximum there.", "The values leave out spin–orbit coupling."], "values": {"mean_charges_e": {"Ba": 1.38, "Cu": 0.19, "Mg": 1.64, "Te": -1.07}, "charges_of_unlike_sites_e": {"Te1": -1.02, "Te2": -1.1}, "mean_basin_volumes_Å3": {"Ba": 27.4, "Cu": 15.3, "Mg": 6.8, "Te": 41.3}}, "structure": {"cell": {"a": 4.405, "b": 13.838, "c": 11.382}, "sites": [["Ba", "4c", 0, 0.2469, 0.25], ["Cu", "4c", 0, 0.5431, 0.25], ["Mg", "4a", 0, 0, 0], ["Te", "4c", 0, 0.9457, 0.25], ["Te", "8f", 0, 0.3615, 0.5517]], "relaxed_in": "r²SCAN+rVV10", "starting_structure": "a calculated one from the Alexandria database"}, "ground_state": {"method": "r²SCAN+rVV10", "program": "our DFT code", "energy_above_hull_meV_per_atom": 69, "magnetic_order": "none"}, "run_times": {"this_property": ["Our DFT code, r²SCAN+rVV10 single point with Bader charges (12 atoms, 288 k-points): 18 s on 16 vCPUs (AMD EPYC)."]}}